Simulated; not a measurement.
{"stack_from_the_bottom_up": "Al-terminated CuAl2(110) | 7 atomic planes of Ti-terminated TiN(111) | Al-terminated CuAl2(110)", "subject": "The electrical resistance and the adhesion of a thin crystalline layer between two conductors, as at the floor of a via in a chip's wiring.", "series": ["Conductors on both sides of 7 atomic planes of Ti-terminated TiN(111) (what changes is the conductor, and with it the match of the lattices)", "Liners between two crystals of Al-terminated CuAl2(110) (what changes is the liner, which is one sheet, a film of about 1 nm, or a few such films)"], "method": {"structure": "Plane-wave PAW r²SCAN in our DFT code, at 0 K, with a smooth cutoff centred on 510 eV and no spin–orbit coupling. The slab has 393 atoms and 144 Å², with vacuum beyond it and a dipole correction. Its crystals share one plane lattice, at which each bulk was relaxed along the normal. Each lead's outer planes keep that bulk's spacing, and the upper ones move as one block. The rest was relaxed with 8 k-points in the plane and 0.2 eV of Gaussian smearing, without spin.", "search": "The learned potentials PET-MAD-XS and PET-MAD proposed forms, in 675 relaxations and short anneals. Those varied each crystal's translation and twin, and the number of each lead's atoms at its face (by whole formula units), which come from or go to its bulk. 2 of 2 independent searches ended within 0.01 J/m² of PET-MAD's lowest. r²SCAN relaxed 4 forms, and a further search followed. It held a compound lead's face at a fixed, higher count of atoms, in 8 separate runs on the same potentials, with 495 relaxations and anneals in all. Added atoms could reach further out by their own volume, but forms whose first layers mixed were set aside. Searches like the first, with that room, went on from its lowest forms for 1,665 more. r²SCAN relaxed 24 new forms, and the lowest of all is given. The faces, their terminations and orientation, and the repeat were chosen, and not searched. The interfaces were kept sharp, so mixing and reaction weren't tried.", "resistance": "Landauer transmission at zero bias between two semi-infinite perfect crystals, from plane-wave PAW DFT in our DFT code, in r²SCAN, PBEsol and LAK (the meta-GGA of Lebeda, Aschebrock and Kümmel), all on one structure. The junction's potential comes from a slab of 603 atoms, with about 15 Å or more of each crystal, k-points that span 38 Å or more, a Gaussian smearing of 0.1 eV and no search for lower electronic states. Each crystal's potential comes from a bulk run of its own. The plane waves fade out smoothly around 510 eV in r²SCAN, 480 eV in PBEsol and 570 eV in LAK. The conductance per area, G, is averaged over the electrons' energies at 300 K, with the atoms at rest, and is summed over 52 inequivalent k-points in r²SCAN, on a fixed mesh of 10×10. With G₁ and G₂ the perfect crystals' ballistic conductances, the specific resistance is 1/G − (1/G₁ + 1/G₂)/2, a formula that takes the arriving electrons' directions to be randomised. 1 fΩ m² is 10⁻¹⁵ Ω m².", "adhesion": "The work of adhesion parts two materials. A bare lead is left with a perfect, pure face, for which any atoms come from or go to its bulk, and a film stays on its other side. Each half keeps the stack's plane lattice, and was shaken and relaxed by r²SCAN, with no search for reconstructions. The energies are single points with 12 k-points and 0.15 eV of smearing, extrapolated to none, each with a search for lower electronic states, which tries other magnetic orders in r²SCAN only. PBEsol and RPBE use r²SCAN's structures, scaled evenly to their own mean volume of the two leads."}, "checks_and_errors": {"resistance": "This method missed its lab check. On sharp joins of 27 pairs of elemental metals, the main method differed from the resistances measured in cold, mostly sputtered multilayers by a factor of 1.8 on average, with 16 too high, and several off by over threefold. A magnet counted by a quarter of the sum of its two spins' resistances. Without the 4 pairs that mix most in those samples the mean factor was 1.6. Where two pairs' measurements differ by over 75%, it ordered them rightly 83% of the time. Through a layer of h-BN it was many orders of magnitude under the one measurement, whose transferred sheet may not have been in clean contact. We found no usable measurement for a conducting liner, a residue or a compound's join. As a second code, SIESTA with TBtrans repeated 88 of our smaller junctions in PBEsol, on the same structures and by the same formula. Of those, 53 had a liner or residue, and 81 were drawn at random. It gave no result on 2 more. It hadn't finished 2 more. Our DFT code's whole resistance differed from SIESTA's by a median 1.9%, and by at most 17%.", "adhesion": "Works of adhesion missed our lab check, on 12 similar pairs, nearly all with Cu. Clean cells at 0 K differed from the measurements, most of which were made hot, by 99% of their size on average (10 too high).", "our_tests_of_these_stacks": "In 12 stacks, longer leads with refined k-points moved the resistance by under 4%, but by 9% through graphene. In eight, denser k-points moved the work by under 1%. Relaxing 4 Å more of each lead moved the work by up to 3%, and the resistance by up to 4% in six joins and by 5, 9 and 21% through three crystalline films. In 11 such stacks drawn at random, a search of twice the effort from another seed found a form over 0.01 J/m² lower once, by 0.08 J/m². The match matters more: Mo(001) | TiN(001) | Mo(001) had about three times the resistance and twice the adhesion with Mo[100] along TiN[110], atom for atom, as with their cube axes aligned, at 8:9 cells. ", "limits": "The film has no vacancies or grain boundaries, and its atoms are at rest, so it lacks a real film's own resistivity, and its resistance needn't rise with its thickness. A real liner is often amorphous, off its formula or oxidised. A small repeat has no widely spaced misfit dislocations, and fixes the crystals' orientation and strain."}, "layers_in_r²SCAN": {"lower CuAl2": {"crystal": "θ phase", "surface_cells": 7, "principal_strains_in_the_plane_percent": [0.9, 0.2], "strain_along_the_normal_percent": -0.4}, "TiN": {"crystal": "rock salt", "surface_cells": 19, "principal_strains_in_the_plane_percent": [-0.4, -1.8], "height_from_its_lowest_atom_to_its_highest_A": 7.34, "mean_and_largest_distance_of_an_atom_from_its_crystal's_site_A": [0.03, 0.1], "least_angle_between_its_closest_rows_of_metal_atoms_and_those_of_the_crystal_below_deg": 10}, "upper CuAl2": {"crystal": "θ phase", "surface_cells": 7, "principal_strains_in_the_plane_percent": [0.9, 0.2], "strain_along_the_normal_percent": -0.4, "least_angle_between_its_closest_rows_of_metal_atoms_and_those_of_the_crystal_below_deg": 10}, "atoms_added_to_the_lower_and_the_upper_lead's_perfect_face": [18, 18]}, "resistance": {"by_method": {"r²SCAN": {"specific_resistance_fOhm_m2": 7.11, "conductance_per_fOhm_m2": 0.1217, "perfect_crystal's_ballistic_conductance_per_fOhm_m2": 0.904, "percent_of_channels_reflected": 86.5, "change_in_the_resistance_on_every_other_k_point_percent": 1.3}, "PBEsol": {"specific_resistance_fOhm_m2": 7.73, "conductance_per_fOhm_m2": 0.1136, "perfect_crystal's_ballistic_conductance_per_fOhm_m2": 0.929, "percent_of_channels_reflected": 87.8, "change_in_the_resistance_on_every_other_k_point_percent": 0.6}, "LAK": {"specific_resistance_fOhm_m2": 6.64, "conductance_per_fOhm_m2": 0.1287, "perfect_crystal's_ballistic_conductance_per_fOhm_m2": 0.888, "percent_of_channels_reflected": 85.5, "change_in_the_resistance_on_every_other_k_point_percent": 1.6}}, "range_across_methods_as_percent_of_their_mean": 15.1, "what_it_adds_to_a_via_of_10_by_10_nm_in_r²SCAN_ohm": 71.1}, "adhesion": {"lower CuAl2 | TiN": {"work_of_adhesion_J_m2": {"r²SCAN": 3.74, "PBEsol": 3.87, "RPBE": 3.16}, "work_functions_of_the_parted_faces_in_r²SCAN_eV": {"lower half": 4.39, "upper half": 4.57}}, "TiN | upper CuAl2": {"work_of_adhesion_J_m2": {"r²SCAN": 3.75, "PBEsol": 3.88, "RPBE": 3.16}, "work_functions_of_the_parted_faces_in_r²SCAN_eV": {"lower half": 4.57, "upper half": 4.39}}}, "with_copper_for_comparison": {"Cu(111) | 7 atomic planes of Ti-terminated TiN(111) | Cu(111)": {"specific_resistance_fOhm_m2": {"r²SCAN": 3.88, "PBEsol": 3.66, "LAK": 4.08}, "work_of_adhesion_J_m2": {"r²SCAN": 3.7, "PBEsol": 3.89, "RPBE": 3.01}}}, "bonds_and_charges_in_r²SCAN": {"lower CuAl2 | TiN": {"spacing_of_the_two_first_layers_A": 2.23, "their_ranges_of_heights_A": [0.39, 0.08], "pairs_of_the_two_materials": {"Al-N": {"shortest_A": 3.67}, "Al-Ti": {"shortest_A": 2.72, "within_3.19_A": {"per_nm2": 39.5, "mean_A": 2.81}}}, "atoms_at_the_interface": {"lower CuAl2": {"Al": {"atoms": 19}}, "TiN": {"Ti": {"atoms": 19}}}}, "TiN | upper CuAl2": {"spacing_of_the_two_first_layers_A": 2.23, "their_ranges_of_heights_A": [0.07, 0.38], "pairs_of_the_two_materials": {"N-Al": {"shortest_A": 3.67}, "Ti-Al": {"shortest_A": 2.72, "within_3.19_A": {"per_nm2": 39.5, "mean_A": 2.81}}}, "atoms_at_the_interface": {"TiN": {"Ti": {"atoms": 19}}, "upper CuAl2": {"Al": {"atoms": 19}}}}, "the leads' deeper relaxed planes": {"lower CuAl2": {"Al": {"atoms": 28}, "Cu": {"atoms": 14}}, "upper CuAl2": {"Al": {"atoms": 28}, "Cu": {"atoms": 14}}}}, "notes": ["The given form has 18 atoms added to each lead's perfect face. That takes diffusion, so a real interface needn't reach it. ", "In r²SCAN, PBEsol and LAK: a crystal's potential in the slab strays from its bulk's by over 0.15 eV somewhere, so the slab may be too short.", "r²SCAN found moments of up to 0.7 μB in the upper half of cut 1 and 0.7 μB in the lower half of cut 2, counting the slab's far faces.", "PBEsol found moments of up to 0.6 μB in the upper half of cut 1 and 0.6 μB in the lower half of cut 2, counting the slab's far faces.", "RPBE found moments of up to 0.7 μB in the upper half of cut 1 and 0.7 μB in the lower half of cut 2, counting the slab's far faces.", "The first layer of a lead with added atoms, whose spacing is given, ends at the widest gap in height that begins within 1 Å of its outermost atom."], "structure": {"about": "The relaxed slab. Its first 49 atoms and its next 49 are perfect crystal, which the lower and the upper lead continue.", "cell_A": [[12.8327, 0.0, 0.0], [-6.3203, 11.2337, 0.0], [0.0, 0.0, 44.0]], "atoms_A": [["Al", 1.112, 7.55, 10.725], ["Al", 6.557, 1.13, 10.725], ["Al", 5.682, 5.945, 10.725], ["Al", 4.806, 10.759, 10.725], ["Al", 10.251, 4.34, 10.725], ["Al", -3.457, 9.155, 10.725], ["Al", 1.988, 2.735, 10.725], ["Al", -1.621, 7.074, 9.372], ["Al", 3.823, 0.654, 9.372], ["Al", 2.948, 5.469, 9.372], ["Al", 2.072, 10.283, 9.372], ["Al", 7.517, 3.864, 9.372], ["Al", 6.642, 8.679, 9.372], ["Al", -0.746, 2.259, 9.372], ["Al", -0.723, 9.631, 9.372], ["Al", 4.722, 3.211, 9.372], ["Al", 3.846, 8.026, 9.372], ["Al", 9.291, 1.606, 9.372], ["Al", 8.415, 6.421, 9.372], ["Al", 1.028, 0.002, 9.372], ["Al", 0.152, 4.816, 9.372], ["Al", -3.457, 9.155, 8.019], ["Al", 1.988, 2.735, 8.019], ["Al", 1.112, 7.55, 8.019], ["Al", 6.557, 1.13, 8.019], ["Al", 5.682, 5.945, 8.019], ["Al", 4.806, 10.759, 8.019], ["Al", 10.251, 4.34, 8.019], ["Cu", -3.019, 6.747, 7.26], ["Cu", 2.426, 0.328, 7.26], ["Cu", 1.55, 5.142, 7.26], ["Cu", 0.675, 9.957, 7.26], ["Cu", 6.119, 3.538, 7.26], ["Cu", 5.244, 8.352, 7.26], ["Cu", 10.689, 1.933, 7.26], ["Cu", -0.735, 5.945, 7.26], ["Cu", -1.61, 10.759, 7.26], ["Cu", 3.835, 4.34, 7.26], ["Cu", 2.959, 9.155, 7.26], ["Cu", 8.404, 2.735, 7.26], ["Cu", 7.529, 7.55, 7.26], ["Cu", 0.141, 1.13, 7.26], ["Al", -1.172, 8.352, 6.5], ["Al", 4.272, 1.933, 6.5], ["Al", 3.397, 6.747, 6.5], ["Al", 8.842, 0.328, 6.5], ["Al", 7.966, 5.142, 6.5], ["Al", 7.091, 9.957, 6.5], ["Al", -0.297, 3.538, 6.5], ["Al", -1.968, 3.853, 36.553], ["Al", -2.843, 8.668, 36.553], ["Al", 2.602, 2.248, 36.553], ["Al", 1.726, 7.063, 36.553], ["Al", 7.171, 0.644, 36.553], ["Al", 6.296, 5.458, 36.553], ["Al", 5.42, 10.273, 36.553], ["Al", 0.766, 4.329, 37.906], ["Al", -0.109, 9.144, 37.906], ["Al", 5.335, 2.724, 37.906], ["Al", 4.46, 7.539, 37.906], ["Al", 9.905, 1.12, 37.906], ["Al", 9.029, 5.934, 37.906], ["Al", -4.679, 10.749, 37.906], ["Al", -0.132, 1.772, 37.906], ["Al", -1.007, 6.587, 37.906], ["Al", 4.437, 0.168, 37.906], ["Al", 3.562, 4.982, 37.906], ["Al", 2.686, 9.797, 37.906], ["Al", 8.131, 3.377, 37.906], ["Al", 7.256, 8.192, 37.906], ["Al", 2.602, 2.248, 39.259], ["Al", 1.726, 7.063, 39.259], ["Al", 7.171, 0.644, 39.259], ["Al", 6.296, 5.458, 39.259], ["Al", 5.42, 10.273, 39.259], ["Al", -1.968, 3.853, 39.259], ["Al", -2.843, 8.668, 39.259], ["Cu", -3.281, 11.075, 40.018], ["Cu", 2.164, 4.656, 40.018], ["Cu", 1.289, 9.47, 40.018], ["Cu", 6.733, 3.051, 40.018], ["Cu", 5.858, 7.865, 40.018], ["Cu", 11.303, 1.446, 40.018], ["Cu", -2.405, 6.261, 40.018], ["Cu", 0.755, 0.644, 40.018], ["Cu", -0.121, 5.458, 40.018], ["Cu", -0.996, 10.273, 40.018], ["Cu", 4.449, 3.853, 40.018], ["Cu", 3.573, 8.668, 40.018], ["Cu", 9.018, 2.248, 40.018], ["Cu", 8.143, 7.063, 40.018], ["Al", 0.317, 3.051, 40.778], ["Al", -0.558, 7.865, 40.778], ["Al", 4.886, 1.446, 40.778], ["Al", 4.011, 6.261, 40.778], ["Al", 3.135, 11.075, 40.778], ["Al", 8.58, 4.656, 40.778], ["Al", -5.128, 9.47, 40.778], ["Ti", 2.922, 9.864, 20.021], ["Ti", 0.195, 8.668, 19.99], ["Ti", -2.5, 7.501, 20.021], ["Ti", 7.616, 6.312, 20.003], ["Ti", 4.887, 5.162, 20.026], ["Ti", 2.182, 3.942, 20.017], ["Ti", -0.528, 2.749, 19.969], ["Ti", 9.573, 1.583, 20.018], ["Ti", 6.881, 0.397, 20.022], ["Ti", -2.143, 10.452, 20.028], ["Ti", -4.864, 9.269, 20.01], ["Ti", 5.262, 8.103, 20.047], ["Ti", 2.538, 6.909, 20.004], ["Ti", -0.172, 5.694, 20.026], ["Ti", 9.941, 4.533, 20.023], ["Ti", 7.23, 3.375, 20.007], ["Ti", 4.529, 2.177, 19.997], ["Ti", 1.811, 0.99, 19.989], ["Ti", 5.626, 11.049, 19.98], ["N", 8.567, 0.202, 21.17], ["N", -0.455, 10.25, 21.164], ["N", -3.175, 9.076, 21.167], ["N", 6.954, 7.889, 21.172], ["N", 4.228, 6.722, 21.173], ["N", 1.522, 5.521, 21.165], ["N", -1.197, 4.324, 21.157], ["N", 8.921, 3.159, 21.167], ["N", 6.218, 1.986, 21.161], ["N", 3.5, 0.796, 21.154], ["N", -5.524, 10.852, 21.152], ["N", 4.605, 9.679, 21.17], ["N", 1.883, 8.487, 21.166], ["N", -0.819, 7.289, 21.16], ["N", 9.3, 6.124, 21.166], ["N", 6.577, 4.944, 21.161], ["N", 3.872, 3.758, 21.161], ["N", 1.155, 2.563, 21.147], ["N", 11.279, 1.386, 21.151], ["Ti", 10.261, 0.008, 22.377], ["Ti", 1.225, 10.062, 22.378], ["Ti", -1.479, 8.877, 22.377], ["Ti", -4.194, 7.699, 22.382], ["Ti", 5.927, 6.514, 22.383], ["Ti", 3.208, 5.334, 22.38], ["Ti", 0.497, 4.137, 22.373], ["Ti", 10.622, 2.965, 22.375], ["Ti", 7.909, 1.785, 22.378], ["Ti", 5.197, 0.604, 22.377], ["Ti", -3.835, 10.652, 22.375], ["Ti", 6.289, 9.478, 22.381], ["Ti", 3.576, 8.286, 22.384], ["Ti", 0.861, 7.101, 22.375], ["Ti", -1.847, 5.919, 22.379], ["Ti", 8.269, 4.741, 22.377], ["Ti", 5.558, 3.559, 22.377], ["Ti", 2.849, 2.372, 22.371], ["Ti", 0.139, 1.194, 22.363], ["N", 9.599, 1.586, 23.641], ["N", 6.888, 0.405, 23.638], ["N", -2.144, 10.455, 23.636], ["N", -4.855, 9.275, 23.642], ["N", 5.264, 8.093, 23.644], ["N", 2.551, 6.906, 23.639], ["N", -0.162, 5.721, 23.637], ["N", 9.959, 4.541, 23.638], ["N", 7.25, 3.363, 23.637], ["N", 4.537, 2.179, 23.634], ["N", 1.823, 0.996, 23.635], ["N", 5.628, 11.05, 23.64], ["N", 2.917, 9.867, 23.641], ["N", 0.205, 8.68, 23.638], ["N", -2.505, 7.499, 23.64], ["N", 7.612, 6.318, 23.64], ["N", 4.898, 5.134, 23.64], ["N", 2.185, 3.947, 23.636], ["N", -0.527, 2.765, 23.637], ["Ti", 11.288, 1.388, 24.91], ["Ti", 8.581, 0.211, 24.902], ["Ti", -0.455, 10.256, 24.899], ["Ti", -3.168, 9.081, 24.903], ["Ti", 6.953, 7.898, 24.901], ["Ti", 4.24, 6.706, 24.902], ["Ti", 1.526, 5.528, 24.895], ["Ti", -1.184, 4.342, 24.901], ["Ti", 8.938, 3.163, 24.901], ["Ti", 6.225, 1.979, 24.894], ["Ti", 3.516, 0.804, 24.894], ["Ti", -5.518, 10.847, 24.901], ["Ti", 4.604, 9.67, 24.904], ["Ti", 1.893, 8.483, 24.898], ["Ti", -0.823, 7.306, 24.9], ["Ti", 9.302, 6.12, 24.9], ["Ti", 6.586, 4.94, 24.902], ["Ti", 3.872, 3.753, 24.899], ["Ti", 1.155, 2.57, 24.899], ["N", 10.626, 2.966, 26.122], ["N", 7.932, 1.788, 26.111], ["N", 5.215, 0.609, 26.108], ["N", -3.821, 10.655, 26.115], ["N", 6.293, 9.476, 26.122], ["N", 3.583, 8.289, 26.111], ["N", 0.878, 7.106, 26.11], ["N", -1.85, 5.932, 26.11], ["N", 8.279, 4.74, 26.108], ["N", 5.565, 3.563, 26.112], ["N", 2.853, 2.376, 26.109], ["N", 0.137, 1.193, 26.127], ["N", 10.268, 0.014, 26.124], ["N", 1.233, 10.057, 26.111], ["N", -1.473, 8.888, 26.119], ["N", -4.189, 7.699, 26.118], ["N", 5.928, 6.506, 26.114], ["N", 3.211, 5.32, 26.115], ["N", 0.487, 4.144, 26.114], ["Ti", -0.53, 2.762, 27.307], ["Ti", 9.618, 1.588, 27.291], ["Ti", 6.912, 0.415, 27.249], ["Ti", -2.12, 10.475, 27.255], ["Ti", -4.847, 9.282, 27.283], ["Ti", 5.277, 8.081, 27.25], ["Ti", 2.567, 6.902, 27.262], ["Ti", -0.162, 5.736, 27.239], ["Ti", 9.964, 4.556, 27.265], ["Ti", 7.263, 3.356, 27.251], ["Ti", 4.545, 2.185, 27.268], ["Ti", 1.834, 0.995, 27.249], ["Ti", 5.628, 11.052, 27.284], ["Ti", 2.924, 9.866, 27.265], ["Ti", 0.213, 8.675, 27.275], ["Ti", -2.496, 7.521, 27.275], ["Ti", 7.611, 6.309, 27.256], ["Ti", 4.896, 5.134, 27.287], ["Ti", 2.166, 3.944, 27.251], ["Al", 1.494, 5.575, 29.414], ["Al", -0.847, 7.287, 29.602], ["Cu", 5.75, 7.924, 31.492], ["Cu", 7.093, 0.632, 31.438], ["Cu", 1.159, 9.452, 31.562], ["Cu", 2.265, 4.627, 31.535], ["Cu", -3.395, 11.002, 31.577], ["Cu", 9.195, 2.007, 31.518], ["Cu", -2.367, 6.234, 31.586], ["Cu", -1.959, 3.737, 31.63], ["Cu", 1.762, 7.039, 31.521], ["Cu", 4.554, 3.874, 31.726], ["Cu", -1.108, 10.25, 31.715], ["Cu", -0.095, 5.443, 31.449], ["Cu", 0.663, 0.834, 31.574], ["Al", 8.629, 4.648, 32.342], ["Al", 3.048, 11.023, 32.447], ["Al", 3.999, 6.311, 32.504], ["Al", 4.915, 1.449, 32.293], ["Al", -0.553, 7.803, 32.474], ["Al", 0.37, 3.11, 32.378], ["Al", -5.236, 9.486, 32.221], ["Al", 5.905, 4.146, 33.77], ["Al", 0.382, 10.595, 33.724], ["Al", 1.27, 5.717, 33.669], ["Al", 2.113, 0.954, 33.709], ["Al", -3.304, 7.28, 33.759], ["Al", 10.392, 2.481, 33.709], ["Al", 4.944, 9.02, 33.672], ["Al", 6.748, 6.852, 33.737], ["Al", 7.677, 1.954, 33.653], ["Al", 2.163, 8.391, 33.691], ["Al", 3.068, 3.537, 33.728], ["Al", -2.43, 9.977, 33.794], ["Al", -1.495, 5.13, 33.697], ["Al", 12.221, 0.41, 33.709], ["Al", 4.016, 6.274, 35.15], ["Al", 4.89, 1.443, 35.038], ["Al", -0.558, 7.85, 35.131], ["Al", 0.329, 3.034, 35.068], ["Al", -5.137, 9.486, 35.004], ["Al", 8.581, 4.641, 35.066], ["Al", 3.12, 11.094, 35.106], ["Cu", 3.576, 8.688, 35.792], ["Cu", 4.447, 3.846, 35.808], ["Cu", -0.988, 10.279, 35.815], ["Cu", -0.117, 5.436, 35.794], ["Cu", 0.753, 0.635, 35.823], ["Cu", 8.14, 7.069, 35.815], ["Cu", 9.011, 2.253, 35.818], ["Cu", 5.86, 7.891, 35.816], ["Cu", 6.732, 3.032, 35.815], ["Cu", 1.29, 9.461, 35.81], ["Cu", 2.165, 4.661, 35.812], ["Cu", -3.284, 11.086, 35.819], ["Cu", -2.403, 6.239, 35.826], ["Cu", 11.302, 1.45, 35.792], ["Cu", 2.692, 2.23, 31.522], ["Al", 4.614, 9.573, 29.435], ["Al", 6.521, 4.809, 29.481], ["Al", -1.183, 4.412, 29.436], ["Al", -3.16, 9.233, 29.495], ["Cu", -2.857, 8.612, 31.798], ["Al", 4.293, 6.699, 29.627], ["Cu", 3.508, 8.743, 31.54], ["Al", 3.567, 0.863, 29.465], ["Al", 7.046, 7.883, 29.433], ["Al", 8.979, 3.263, 29.488], ["Al", 1.116, 2.516, 29.54], ["Cu", 8.124, 7.053, 31.563], ["Al", 6.214, 1.958, 29.437], ["Al", 1.962, 8.466, 29.433], ["Al", 3.744, 3.72, 29.457], ["Cu", 5.358, 10.491, 31.539], ["Al", -5.515, 10.793, 29.506], ["Al", 11.326, 1.457, 29.796], ["Cu", 6.895, 3.125, 31.476], ["Al", -0.27, 10.276, 29.452], ["Al", 8.65, 0.217, 29.541], ["Cu", 6.274, 5.528, 31.77], ["Al", 9.272, 6.175, 29.45], ["Al", 1.294, 9.964, 17.813], ["Al", 3.589, 8.23, 17.852], ["Cu", -3.004, 6.784, 15.753], ["Cu", 1.795, 2.777, 15.646], ["Cu", 1.618, 5.219, 15.739], ["Cu", 0.571, 9.946, 15.531], ["Cu", 6.211, 3.491, 15.567], ["Cu", 10.834, 1.896, 15.678], ["Cu", 5.196, 8.288, 15.838], ["Cu", 5.039, 10.78, 15.736], ["Cu", 1.127, 7.622, 15.5], ["Cu", -1.728, 10.731, 15.772], ["Cu", 3.866, 4.226, 15.731], ["Cu", 2.93, 9.313, 15.785], ["Cu", 8.486, 2.739, 15.676], ["Al", 7.09, 9.883, 14.842], ["Al", -0.348, 3.624, 14.906], ["Al", -1.244, 8.369, 14.788], ["Al", 4.206, 1.875, 15.06], ["Al", 3.418, 6.765, 14.962], ["Al", 8.912, 0.359, 14.936], ["Al", 8.022, 5.118, 14.782], ["Al", -3.058, 10.505, 13.597], ["Al", 2.457, 4.063, 13.57], ["Al", 1.596, 8.912, 13.506], ["Al", 7.071, 2.408, 13.531], ["Al", 6.114, 7.258, 13.557], ["Al", 11.606, 0.838, 13.558], ["Al", -2.103, 5.679, 13.61], ["Al", -3.933, 7.837, 13.585], ["Al", 1.518, 1.446, 13.54], ["Al", 0.664, 6.234, 13.535], ["Al", -0.292, 11.067, 13.537], ["Al", 5.211, 4.596, 13.513], ["Al", 4.346, 9.45, 13.62], ["Al", 9.846, 3.022, 13.577], ["Al", -1.179, 8.366, 12.139], ["Al", 4.257, 1.926, 12.289], ["Al", 3.401, 6.747, 12.214], ["Al", 8.868, 0.329, 12.231], ["Al", 7.968, 5.125, 12.142], ["Al", 7.092, 9.959, 12.156], ["Al", -0.305, 3.541, 12.2], ["Cu", -0.746, 5.946, 11.464], ["Cu", -1.619, 10.769, 11.458], ["Cu", 3.827, 4.333, 11.461], ["Cu", 2.972, 9.157, 11.461], ["Cu", 8.414, 2.728, 11.458], ["Cu", 7.529, 7.545, 11.471], ["Cu", 0.141, 1.136, 11.487], ["Cu", -3.024, 6.746, 11.48], ["Cu", 2.432, 0.332, 11.457], ["Cu", 1.544, 5.138, 11.468], ["Cu", 0.682, 9.976, 11.459], ["Cu", 6.11, 3.514, 11.462], ["Cu", 5.244, 8.36, 11.475], ["Cu", 10.69, 1.934, 11.455], ["Cu", 6.578, 1.089, 15.708], ["Al", -1.918, 5.88, 17.865], ["Al", -3.79, 10.571, 17.842], ["Al", 10.197, 0.075, 17.776], ["Al", 5.992, 6.659, 17.824], ["Cu", 5.677, 5.845, 15.568], ["Al", -1.445, 8.93, 17.673], ["Cu", -0.669, 6.005, 15.761], ["Al", 5.404, 3.647, 17.822], ["Al", -4.148, 7.72, 17.845], ["Al", 0.088, 1.213, 17.47], ["Al", 7.799, 1.785, 17.827], ["Cu", 7.479, 7.456, 15.705], ["Al", 2.911, 2.325, 17.753], ["Al", 0.814, 6.958, 17.802], ["Al", 5.231, 0.64, 17.831], ["Cu", 10.254, 4.383, 15.839], ["Al", 8.245, 4.706, 17.641], ["Al", 10.55, 2.949, 17.847], ["Cu", 2.172, 0.41, 15.724], ["Al", 3.17, 5.376, 17.812], ["Al", 0.499, 4.067, 17.72], ["Cu", -3.544, 9.165, 15.749], ["Al", 6.286, 9.496, 17.749]]}, "run_times": ["r²SCAN relaxation of a bulk crystal, in our DFT code, 2 runs (6 atoms): 15 to 16 s each on 16 vCPUs (AMD EPYC).", "r²SCAN relaxation of a bulk crystal, in our DFT code (2 atoms): 5 s on 8 vCPUs (AMD EPYC).", "r²SCAN relaxation of the bulk crystals on their common plane lattice, in our DFT code (2 atoms): 134 s on 16 vCPUs (AMD EPYC).", "search for the stack's forms with the learned potentials PET-MAD-XS and PET-MAD, 6 runs (357 to 399 atoms): 1,688 to 6,331 s each on 32 vCPUs (AMD EPYC, Intel Xeon).", "r²SCAN relaxation of the stack, in our DFT code, 4 runs (351 to 357 atoms): 1,982 to 6,320 s each on 32 vCPUs (Intel Xeon).", "r²SCAN single point of a strained bulk crystal, in our DFT code, 2 runs (6 atoms): 66 to 69 s each on 16 vCPUs (AMD EPYC).", "search at one count of a lead's atoms with the learned potentials PET-MAD-XS and PET-MAD, 8 runs (357 to 402 atoms): 324 to 2,580 s each on 32 vCPUs (AMD EPYC, Intel Xeon).", "r²SCAN relaxation of the stack, in our DFT code, 23 runs (366 to 399 atoms): 75 to 247 s each on one H100.", "r²SCAN single point, in our DFT code, 11 runs (112 to 393 atoms): 46 to 722 s each on one H100.", "r²SCAN relaxation of one of the parted halves, in our DFT code, 6 runs (112 to 263 atoms): 13 to 106 s each on one H100.", "PBEsol relaxation of a bulk crystal, in our DFT code, 2 runs (6 atoms): 12 to 13 s each on 16 vCPUs (AMD EPYC).", "PBEsol single point, in our DFT code, 6 runs (112 to 393 atoms): 27 to 103 s each on one H100.", "RPBE relaxation of a bulk crystal, in our DFT code, 2 runs (6 atoms): 21 s each on 16 vCPUs (AMD EPYC).", "RPBE single point, in our DFT code, 6 runs (112 to 393 atoms): 32 to 126 s each on one H100.", "PBEsol single point of a strained bulk crystal, in our DFT code, 2 runs (6 atoms): 44 to 45 s each on 16 vCPUs (AMD EPYC, Intel Xeon).", "RPBE single point of a strained bulk crystal, in our DFT code, 2 runs (6 atoms): 44 to 86 s each on 16 vCPUs (AMD EPYC, AMD EPYC 9755).", "r²SCAN transmission in our DFT code, 2 runs (567 to 603 atoms): 644 to 718 s each on one H100.", "PBEsol transmission in our DFT code, 2 runs (567 to 603 atoms): 542 to 718 s each on one H100.", "LAK transmission in our DFT code, 2 runs (567 to 603 atoms): 957 to 1,154 s each on one H100."]}